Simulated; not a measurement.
{"formula": "Zr2Au3Zn3", "space_group": "R3m", "property": "Bader charges", "method": {"name": "r²SCAN, with Bader's analysis of the density", "program": "our DFT code", "known_error": "In our tests on over 100 crystals, our DFT code's and VASP's mean charges of an element differed by 0.01 e in the median, and by about 0.3 e at most, in perchlorates, where our DFT code's match a calculation with all the electrons."}, "notes": ["Sites are numbered by element in the order of the structure's list, and are given only where an element's atoms differ by 0.05 e or more.", "A Bader charge is not an oxidation state: in a salt it's usually smaller, and in an alloy it also counts how the atoms share the space.", "Our own script averages the atoms' charges, and gives any maximum of the density on a bond between two like atoms of a non-metal or metalloid to those atoms.", "Electrons between the atoms, as in an electride, count as an atom's unless the density has a maximum there.", "The values leave out spin–orbit coupling."], "structure": {"cell": {"a": 4.613, "c": 22.637}, "sites": [["Zr", "3a", 0, 0, 0], ["Zr", "3a", 0, 0, 0.5006], ["Au", "3a", 0, 0, 0.122], ["Au", "3a", 0, 0, 0.6282], ["Au", "3a", 0, 0, 0.8747], ["Zn", "3a", 0, 0, 0.2518], ["Zn", "3a", 0, 0, 0.3759], ["Zn", "3a", 0, 0, 0.7498]], "relaxed_in": "r²SCAN", "starting_structure": "a calculated one from the Alexandria database"}, "values": {"mean_charges_e": {"Zr": 1.7, "Au": -1.2, "Zn": 0.07}, "charges_of_unlike_sites_e": {"Zr1": 1.65, "Zr2": 1.74, "Au1": -1.25, "Au2": -1.27, "Au3": -1.08, "Zn1": 0.28, "Zn2": -0.32, "Zn3": 0.25}, "mean_basin_volumes_Å3": {"Zr": 13.6, "Au": 22.7, "Zn": 14.6}}, "ground_state": {"method": "r²SCAN", "program": "our DFT code", "energy_above_hull_meV_per_atom": 25, "magnetic_order": "none"}, "run_times": {"this_property": ["Our DFT code, r²SCAN single point with Bader charges (8 atoms, 864 k-points): 37 s on 4 vCPUs (AMD EPYC)."]}}